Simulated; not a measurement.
{"formula": "LiSr2OsN4", "space_group": "P2_1/m", "property": "electric field gradients and quadrupole couplings", "method": {"name": "r²SCAN", "program": "dft", "known_error": "These runs use the DFT code's usual PAW data, as the ground state did."}, "notes": ["The gradients are for atoms at rest. Vzz is the tensor's principal value of largest size. A coupling is the size of eQVzz/h, for the isotope's tabulated quadrupole moment Q (Stone, IAEA, INDC(NDS)-0833, 2021). A site's number counts its element's sites in the structure's order.", "Spin–orbit coupling is left out, which can move the gradients at and beside Os. In our tests it moved some heavy elements' by next to nothing, and Bi's in Bi₂Se₃ by over half.", "We haven't compared a gradient at Os with measurement, so the known error doesn't cover it.", "The gradients are those of the magnetic state, whose order, uneven filling of the orbitals or slight distortion can give a site a gradient or an asymmetry that the structure's symmetry forbids. Where it makes a site's atoms differ, the largest is given. An NQR line leaves out the hyperfine field of that order, which would split it.", "The gradient at Os depends on how its open d shell is filled, which spin–orbit coupling, left out here, can change. In our tests on four salts of Fe with nearly degenerate d orbitals, the splittings were mostly 1.6 to 3 times too large.", "The remaining notes are on the crystal's structure and ground state.", "r²SCAN can choose the wrong magnetic order, or give one to a crystal that really has none."], "caution": "Some of these results are doubtful; see the notes after them.", "structure": {"cell": {"a": 6.162, "b": 5.824, "c": 6.895, "beta": 106.73}, "sites": [["Li", "2e", 0.1893, 0.25, 0.3117], ["Sr", "2e", 0.7229, 0.25, 0.4303], ["Sr", "2e", 0.7661, 0.25, 0.9414], ["Os", "2e", 0.2258, 0.25, 0.8019], ["N", "2e", 0.3842, 0.25, 0.067], ["N", "2e", 0.3957, 0.25, 0.6237], ["N", "4f", 0.0305, 0.0063, 0.7499]], "relaxed_in": "r²SCAN", "starting_structure": "a guess, made by putting other elements into another crystal's structure, and relaxing or resizing it with learned potentials"}, "values": {"sites": {"Li": {"Vzz_1e21_V_per_m2": 0.063, "asymmetry": 0.12, "isotope": "7Li", "quadrupole_coupling_size_MHz": 0.061, "highest_NQR_line_MHz": 0.031}, "Sr1": {"Vzz_1e21_V_per_m2": -3.67, "asymmetry": 0.15, "isotope": "87Sr", "quadrupole_coupling_size_MHz": 27.1, "highest_NQR_line_MHz": 4.5}, "Sr2": {"Vzz_1e21_V_per_m2": -4.25, "asymmetry": 0.74, "isotope": "87Sr", "quadrupole_coupling_size_MHz": 31.3, "highest_NQR_line_MHz": 4.98}, "Os": {"Vzz_1e21_V_per_m2": -16.0, "asymmetry": 0.36, "Vzz_axis": "at 64° to its shortest bond (to N)", "isotope": "189Os", "quadrupole_coupling_size_MHz": 333, "highest_NQR_line_MHz": 170}, "N1": {"Vzz_1e21_V_per_m2": 1.34, "asymmetry": 0.99, "isotope": "14N", "quadrupole_coupling_size_MHz": 0.662, "highest_NQR_line_MHz": 0.661}, "N2": {"Vzz_1e21_V_per_m2": -1.88, "asymmetry": 0.5, "isotope": "14N", "quadrupole_coupling_size_MHz": 0.932, "highest_NQR_line_MHz": 0.814}, "N3": {"Vzz_1e21_V_per_m2": 1.66, "asymmetry": 0.99, "isotope": "14N", "quadrupole_coupling_size_MHz": 0.819, "highest_NQR_line_MHz": 0.817}}}, "ground_state": {"method": "r²SCAN", "program": "dft", "energy_above_hull_meV_per_atom": 0, "magnetic_order": "antiferromagnetic"}, "notes_on_the_results": {"notes": ["By Löwdin's projections in the DFT code, Os's d orbitals hold 6.01 electrons, and dxy + dx²−y² − (dxz + dyz)/2 − dz² is −0.18, with z along the axis of Vzz. These counts move charge from anions to cations, so they compare only between sites with like neighbours, and to about 0.03 electron. A positive imbalance makes Vzz more positive, but uneven p orbitals, which aren't counted, often outweigh it.", "Where the asymmetry is near 1, Vzz's sign and axis say little.", "The remaining notes are on the crystal's structure and ground state.", "In r²SCAN, a gap as narrow as this crystal's is often half the real one, or less."]}, "run_times": {"this_property": ["r²SCAN single point with electric field gradients (32 atoms, 105 k-points, spin-polarised): 56 s on 16 vCPUs (Intel Xeon).", "r²SCAN single point (32 atoms, 105 k-points, spin-polarised): 58 s on 16 vCPUs (AMD EPYC).", "Together these used 30 vCPU-minutes."]}}